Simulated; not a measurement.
{"formula": "Ba2Si", "space_group": "Pnma", "property": "self-trapping of a carrier as a small polaron", "of": {"carrier": "electron"}, "method": {"name": "r²SCAN supercell at one k-point, searched from several distortions in PBEsol, with the carrier's self-interaction avoided by taking its energy from an orbital of the distorted, neutral cell and its forces from a run with a twentieth of it", "program": "VASP 6.6.1, with our DFT code for the permittivities", "known_error": "In 34 cases in oxides and halides, of which only three were free holes, it agreed with measurement on whether a carrier traps itself."}, "notes": ["A starting distortion around a single atom was calculated for Ba, and for no other element."], "caution": "The crystal's structure or ground state is in some doubt; see the notes after the results.", "values": {"trapping_energy_eV": 0.0}, "structure": {"cell": {"a": 8.465, "b": 5.411, "c": 10.121}, "sites": [["Ba", "4c", 0.0189, 0.25, 0.1715], ["Ba", "4c", 0.1464, 0.25, 0.5835], ["Si", "4c", 0.2492, 0.25, 0.9003]], "relaxed_in": "r²SCAN", "starting_structure": "a calculated one from the Materials Project"}, "ground_state": {"method": "r²SCAN", "program": "our DFT code", "energy_above_hull_meV_per_atom": 0, "magnetic_order": "none"}, "notes_on_the_results": {"notes": ["The supercell has 48 atoms, and its images lie 13.2 Å apart. In that cell, at one mean-value k-point, away from Γ, VASP relaxed three starting distortions with PBEsol, in which none bound the electron, and then the likeliest of them with r²SCAN. In r²SCAN, at that k-point, the undistorted cell's lowest empty orbital is 86% on Ba and 14% on Si, counting only what lies within spheres about the atoms, which would miss much of it if it is s-like.", "No self-trapped electron was found. From the likeliest starting structure it spread too far to count as localised in both functionals, even when the forces that it exerts on the atoms were artificially increased. So the trapping energy is given as 0. A large polaron, wider than the cell, isn't ruled out.", "The remaining notes are on the crystal's structure and ground state.", "In r²SCAN, a gap as narrow as this crystal's is often half the real one, or less."]}, "run_times": {"this_property": ["Our DFT code, r²SCAN single point, 2 runs (12 atoms): 10 s (24 k-points) and 18 s (90 k-points) on 4 vCPUs (Intel Xeon).", "Our DFT code, r²SCAN DFPT permittivity and Born charges with their ground state (12 atoms, 24 k-points): 3.1 min on 16 vCPUs (Intel Xeon).", "Our DFT code, r²SCAN DFPT Γ-point phonons with their ground state (12 atoms, 24 k-points): 5.2 min on 16 vCPUs (Intel Xeon)."]}}